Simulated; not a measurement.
{"formula": "CsMgVBr6", "space_group": "C2", "property": "refractive index and optical absorption", "method": {"name": "r²SCAN+U+rVV10 by independent particles, moved to HSE06's gap, without excitons, local fields, phonons or spin–orbit coupling", "program": "dft", "known_error": "We have no test on magnets, and in our tests on 54 other crystals with direct gaps over 1.2 eV, it missed the refractive index measured below the gap by 3% on average."}, "notes": ["In a magnet one shift for all transitions is crude, and those within an ion's own shell, which colour many such crystals, are missing.", "The onsets share the error of HSE06's gap. In our tests on 44 magnetic insulators of 3d metals, HSE06 missed the measured gap, mostly an edge of absorption, by 0.7 eV on average, and was usually too wide.", "Coordinates of k are in the reciprocal axes of the conventional cell.", "The remaining notes are on the crystal's structure and ground state.", "The crystal's structure is within 0.1 Å of space group P312.", "In our tests on five chlorides and bromides, the gap in r²SCAN with a U was up to 1.5 eV too narrow.", "r²SCAN+U+rVV10 can choose the wrong magnetic order, or give one to a crystal that really has none.", "With a U, an order of the d orbitals can distort a crystal far more than it really does."], "caution": "Some of these results are doubtful; see the notes after them.", "values": {"refractive_index_at_long_wavelengths": 1.78, "electronic_permittivity": 3.15, "refractive_index_at_589_nm": 1.83, "refractive_index_at_589_nm_by_polarisation": {"at 21° from c": 1.81, "along b": 1.84, "at 22° from a": 1.85}, "birefringence_at_long_wavelengths": 0.022, "birefringence_at_589_nm": 0.039, "abbe_number": null, "onset_of_direct_absorption_at_1_per_μm_eV": 2.73, "onset_above_band_gap_eV": 0.1, "onset_of_direct_absorption_at_10_per_μm_eV": 4.11, "direct_absorption_at_589_nm_per_μm": 0, "efficiency_of_an_ideal_solar_cell_0.5_μm_thick_by_direct_absorption_percent": 5.9}, "structure": {"cell": {"a": 6.708, "b": 11.632, "c": 8.132, "beta": 90.25}, "sites": [["Cs", "2a", 0, 0, 0], ["Mg", "2b", 0, 0.3331, 0.5], ["V", "2b", 0, 0.6675, 0.5], ["Br", "4c", 0.1295, 0.5052, 0.6852], ["Br", "4c", 0.1735, 0.8137, 0.683], ["Br", "4c", 0.1894, 0.1787, 0.6822]], "relaxed_in": "r²SCAN+U+rVV10 (U = 1 eV on V)", "starting_structure": "a calculated one from the Alexandria database"}, "ground_state": {"method": "r²SCAN+U+rVV10", "program": "dft", "energy_above_hull_meV_per_atom": 54, "magnetic_order": "ferromagnetic", "kind_of_order_is_decided_in_this_method": false}, "notes_on_the_results": {"notes": ["Every transition is moved up by 1.25 eV, which makes the least direct gap 2.69 eV, as in HSE06. The band gap in HSE06 is 2.63 eV, and without phonons nothing is absorbed between the two.", "The transition across r²SCAN+U+rVV10's least direct gap, at the zone-boundary point k = (0, 1, 0), is weak: its Kane energy 2|p|²/m is 0.04 eV, as a mean over polarisations. No transition at that point up to 3.0 eV higher has a mean Kane energy of 1 eV.", "Some polarisation reaches 1 per μm at 2.70 eV, but from 2.93 to 3.17 eV none does, and only at 3.28 eV do they all. The first polarisation lies along a and the last at 20° from c, 70° apart. In between, the strongest absorption falls back to 0.30 per μm, at 3.15 eV.", "Up to 10 eV, the mean ε₂, smoothed by 0.1 eV, has peaks of 0.54 at 3.4 eV, 0.58 at 3.9 eV, 2.4 at 6.3 eV and 1.7 at 7.2 eV.", "The mean index rises by 0.0578 from 656 to 486 nm, for an Abbe number of 14.4, which doesn't count, since the crystal absorbs at or near those wavelengths.", "Sunlight (AM1.5G) offers 4.7 mA/cm² above the band gap of 2.63 eV, of which a film 500 nm thick on a mirror, with no reflection at its front, absorbs 2.8 by direct transitions. With only the radiative loss of a perfect absorber with that gap, a film's efficiency would be 5.9%.", "A weaker band lies below the main absorption, and the onset at 1 per μm may be either's.", "The remaining notes are on the crystal's structure and ground state.", "The crystal's relaxation began in space group P312 with 9 atoms in the primitive cell, and didn't keep that symmetry.", "The magnetic order is undecided, since the lowest states are too close to rank with confidence.", "The gap depends on the order: in r²SCAN+U+rVV10 and on the same k-points, another state, with opposed spins and no net moment, has a gap that is 0.12 eV wider."]}, "run_times": {"this_property": ["HSE06 single point with band energies (9 atoms, 3×3×3 k-mesh, bands at 6 k-points, spin-polarised): 1.7 min on 16 vCPUs (Intel Xeon).", "r²SCAN+U+rVV10 single point with independent-particle optics (9 atoms, 144 k-points, 36-point k-mesh for the optics, 98 bands, k·p interpolation between the k-points, spin-polarised): 62 s on 16 vCPUs (Intel Xeon).", "r²SCAN+U+rVV10 single point with independent-particle optics (9 atoms, 144 k-points, 1 k-point for the optics, 21 empty bands, spin-polarised): 77 s on 16 vCPUs (Intel Xeon).", "Together these used 64 vCPU-minutes."]}}